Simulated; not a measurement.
{"material": "amorphous Si₇₄Te₂₆ oxide", "nominal_atomic_percent": {"O": 66.67, "Si": 24.67, "Te": 8.67}, "how_its_cells_were_made": "The learned potential PET-MAD-S 1.6 cooled 6 melts of about 102 atoms (starting temperature 4000 to 4400 K) at 89 to 96 K/ps, with its pressure corrected to DFT's, to 45% of their starting temperature, and then to 300 K in a few ps. VASP, in r²SCAN+rVV10 without spin, then relaxed each glass's atoms and volume at 0 K. Springs kept the hot anions from pairing. So fast a quench leaves more disorder than a real glass has, and the composition may really crystallise or unmix.", "cell": "Number 4 of 6. One cell's values scatter about the glass's.", "atoms_in_the_cell": {"O": 68, "Si": 25, "Te": 9}, "structure": {"method": "A learned potential's quench, last relaxed in r²SCAN+rVV10 by our DFT code.", "cubic_cell_side_angstrom": 11.248, "positions_angstrom": {"O": [[3.07, 4.42, 7.5], [1.38, 10.1, 11.19], [8.36, 7.51, 9.97], [10.66, 2.65, 10.46], [7.19, 7.28, 6.32], [5.84, 8.02, 4.22], [0.04, 4.45, 8.52], [0.73, 8.83, 1.93], [1.34, 8.89, 7.06], [10.27, 1.85, 5.28], [4.35, 5.87, 3.17], [8.27, 9.03, 4.62], [2.16, 6.37, 5.5], [5.03, 0.56, 9.72], [8.74, 0.18, 7.82], [2.18, 10.54, 4.83], [8.71, 10.09, 10.02], [4.35, 3.47, 1.95], [10.9, 6.28, 2.35], [4.37, 9.4, 8.69], [7.15, 5.21, 10.05], [5.92, 1.4, 2.51], [7.2, 1.95, 9.08], [4.66, 4.46, 9.56], [11.07, 4.0, 3.74], [10.99, 0.06, 9.25], [6.82, 3.81, 2.56], [1.78, 3.69, 5.42], [2.13, 3.38, 9.83], [3.53, 0.25, 2.53], [8.93, 5.68, 8.18], [7.82, 8.72, 1.02], [6.73, 1.12, 6.51], [4.67, 6.42, 6.18], [9.79, 5.42, 10.63], [6.34, 9.74, 6.26], [5.45, 6.99, 9.13], [8.71, 2.75, 7.23], [5.76, 10.14, 2.09], [0.83, 8.18, 4.41], [10.45, 10.66, 4.12], [11.09, 0.87, 0.82], [8.49, 1.79, 0.27], [3.26, 5.59, 0.8], [10.18, 4.57, 6.17], [2.18, 4.35, 2.88], [2.49, 0.01, 8.98], [8.28, 3.26, 4.74], [3.64, 7.93, 10.78], [1.34, 7.19, 0.33], [9.66, 1.92, 2.58], [8.8, 5.25, 3.17], [0.57, 8.3, 9.57], [5.86, 9.13, 10.8], [5.5, 7.61, 1.71], [11.11, 6.82, 7.38], [3.38, 8.31, 3.32], [10.23, 8.64, 0.29], [10.3, 3.79, 1.31], [5.24, 0.01, 4.55], [10.09, 9.22, 7.88], [2.51, 5.93, 9.53], [6.64, 5.2, 4.86], [8.62, 10.69, 2.44], [6.33, 5.04, 7.56], [1.53, 1.84, 3.56], [4.4, 0.13, 7.11], [5.99, 2.6, 0.19]], "Si": [[3.09, 4.44, 9.11], [7.6, 4.41, 3.84], [0.16, 8.28, 8.01], [10.39, 5.39, 7.55], [8.76, 8.73, 10.92], [3.56, 4.83, 2.19], [5.65, 11.2, 6.13], [4.85, 8.35, 9.78], [10.26, 4.8, 2.6], [4.05, 11.03, 8.69], [5.87, 5.41, 9.08], [6.9, 8.53, 5.34], [6.2, 8.93, 1.11], [10.0, 2.12, 0.83], [7.82, 1.49, 7.66], [1.31, 3.41, 3.93], [5.09, 0.09, 2.95], [8.58, 5.92, 9.74], [4.75, 7.47, 3.15], [0.58, 8.66, 11.23], [6.22, 5.98, 6.24], [9.47, 3.15, 5.86], [5.81, 2.84, 1.79], [9.66, 10.51, 8.75], [2.73, 6.64, 10.94]], "Te": [[9.51, 9.24, 3.16], [9.08, 0.88, 3.97], [2.4, 8.5, 5.53], [3.35, 4.91, 5.72], [0.23, 4.34, 10.42], [1.31, 7.25, 2.74], [1.73, 11.23, 3.16], [1.14, 0.58, 10.42], [6.82, 1.05, 10.7]]}}, "density": {"method": "The volume that VASP's r²SCAN+rVV10 gave after the learned potential's quench.", "known_error": "It was 4% from the measured density (root mean square) in 45 oxide glasses and dense films.", "g_per_cm3": 3.43}, "thermal_conductivity": {"method": "Calculated by the harmonic theory of Allen and Feldman, in r²SCAN+rVV10 without spin, by our plane-wave PAW DFT code. That relaxed the cell's atoms again at its volume, to 0.003 eV/Å, and found its force constants by perturbation theory, at 500 eV and Γ. They were interpolated to 4×4×4 wavevectors, with the long-ranged forces of the Born charges. A mode's diffusivity sums its couplings to the others by the heat flux, and we gave that sum's delta function a Gaussian's standard deviation of 1.3 meV, which is four spacings of the lower half of the modes. The modes have Bose–Einstein statistics, and the structure is frozen at every temperature. Anharmonicity, the long free paths of sound waves, any electrons' heat and a film's interfaces are left out.", "known_error": "It usually reads low, and it failed its check on films. For about 55 bulk oxide glasses at room temperature, it gave a median 0.8 of the measured value, and 0.65 to 1.1 for eight in ten. About a quarter of those were measured as diffusivities, which we multiplied by our own heat capacities. For 19 oxide and nitride films the median was 0.8 too, but that range was 0.5 to 1.6, and it predicted the changes between one laboratory's films no better than assuming none. In–Zn and In–Ga–Zn oxides read 0.45 to 0.75, and no oxide of Hf or Zr could be checked. Other temperatures are nearly unchecked, and the cold values can be much lower still, as Si₃N₄'s was at 100 K.", "at_300_k_w_per_m_k": 0.731, "along_x_y_and_z_at_300_k_w_per_m_k": [0.735, 0.684, 0.774], "by_temperature_w_per_m_k": {"100 K": 0.383, "150 K": 0.519, "200 K": 0.613, "250 K": 0.68, "300 K": 0.731, "400 K": 0.802, "500 K": 0.847, "600 K": 0.876}}, "dielectric_response": {"method": "Perturbation theory in r²SCAN+rVV10 by our DFT code, on a shifted 2×2×2 mesh, with the ions' part from the harmonic modes at Γ. One soft mode can dominate that part in a cell.", "known_error": "These weren't themselves checked against measurements. In 356 oxide cells both constants were a median 2% above those of a method in VASP, whose static constant erred by about 25% against measured oxides. That one was 1.6 to 1.8 times too high for five of nine films with much La or Zr, and only 0.4 to 0.6 of the four highest measured constants, those of Nb₂O₅, SrTa₂O₆, LaLuO₃ and a bismuth borate.", "electronic_dielectric_constant": 2.85, "static_dielectric_constant": 7.04, "mean_born_charges_e": {"O": -1.82, "Si": 3.52, "Te": 3.98}}, "run_times": ["r²SCAN+rVV10 relaxation, perturbation theory with a field and Allen–Feldman sums in our DFT code (102 atoms): 569 s on 16 vCPUs (AMD EPYC)."]}